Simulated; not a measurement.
{"formula": "Mo3S3I", "space_group": "R-3", "property": "orbital make-up of the electronic states", "method": {"name": "r²SCAN, with Löwdin's projections of the states", "program": "our DFT code", "known_error": "In our tests on 61 crystals, our DFT code and VASP agreed within 0.05 eV on a centre and 1 point on a share nine times in ten, but another choice of orbitals often changes a share by 10 to 60% of itself, and typically moves a centre by 0.1 eV, or by 0.3 for an early metal's d and 0.7 for a metal's p."}, "notes": ["Our DFT code projects the states on free atoms' orbitals, made orthogonal by Löwdin's method, and our own script averages over energy, so counts and shares are approximate.", "A shell's centre is the mean energy of the middle 80% of its filled states, over all its element's atoms, and its marks are the means around their 10% and 90% points. Its count includes its share of the bonds, so a formally empty shell has one too.", "Energies are from the Fermi level, and states are counted down to −17 eV. A shell may have gaps between its marks, so its centre is a mean and needn't be a level. Weight in a distant band can pull a mark far out, and the centre too.", "Densities of states are of both spins, and are converged to about 5%, except beside narrow peaks and in dips. Those at the Fermi level are averaged over about 0.1 eV, so beside a steep edge they take in its tail.", "The rest of the states lies in shells that aren't named, such as most elements' outer s, or in no orbital, as between the atoms. Most metals' empty p shells aren't projected on, so their neighbours' counts and shares take in part of that weight.", "These states are calculated without spin–orbit coupling, which would split I 5p."], "caution": "The crystal's structure or ground state is in some doubt; see the notes after the results.", "structure": {"cell": {"a": 9.816, "c": 10.514}, "sites": [["Mo", "18f", 0.0107, 0.1652, 0.3975], ["S", "18f", 0.0341, 0.392, 0.2616], ["I", "6c", 0, 0, 0.1775]], "relaxed_in": "r²SCAN", "starting_structure": "a calculated one from the Materials Cloud three-dimensional crystals database, as copied in the data set Massive Atomic Diversity"}, "values": {"filled_shells": {"Mo 4d": {"electrons_per_atom": 5.2, "centre_eV": -2.66, "lower_mark_eV": -6.7, "upper_mark_eV": -0.5}, "S 3p": {"electrons_per_atom": 4.5, "centre_eV": -3.83, "lower_mark_eV": -5.7, "upper_mark_eV": -1.3}, "I 5p": {"electrons_per_atom": 5.0, "centre_eV": -3.54, "lower_mark_eV": -5.6, "upper_mark_eV": -1.8}}, "states_at_the_fermi_level_per_eV_per_atom": 0.58, "mean_states_per_eV_per_atom_in_ranges_from_the_fermi_level": {"−1.5 to 0 eV": 0.74, "−0.3 to 0 eV": 0.74, "0 to 0.3 eV": 0.44, "0 to 1.5 eV": 0.094}, "shares_at_the_fermi_level_percent": {"Mo 4d": 66, "S 3p": 27, "I 5p": 3, "the rest": 4}, "states_at_the_fermi_level_per_eV_per_atom_of_its_element": {"Mo 4d": 0.9, "S 3p": 0.37, "I 5p": 0.11}}, "ground_state": {"method": "r²SCAN", "program": "our DFT code", "energy_above_hull_meV_per_atom": 14, "magnetic_order": "ferromagnetic", "kind_of_order_is_decided_in_this_method": false}, "notes_on_the_results": {"notes": ["Within 1.5 eV of the Fermi level the density of states, per eV and atom and averaged over about 0.1 eV, is highest (0.99) at −1.40 eV. Unaveraged, it is under 0.002, as in a gap or a very light band, from about +0.42 to +1.47 eV.", "The remaining notes are on the crystal's structure and ground state.", "The magnetic order is undecided, since the lowest states are too close to rank with confidence. DFT often gives a metal weak moments that the real one lacks, so this one's may not be real."]}, "run_times": {"this_property": ["Our DFT code, r²SCAN single point with density of states (14 atoms, 6×6×6 k-mesh, 10×10×10 k-mesh for the density of states, spin-polarised): 83 s on 16 vCPUs (AMD EPYC)."]}}